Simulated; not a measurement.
{"property": "capture of carriers at a defect's level", "host": "monoclinic HfO₂", "formula": "HfO2", "space_group": "P2_1/c", "defect": "an interstitial H", "symbol": "H_i", "level": "(0/-1)", "series": ["Capture at the levels of H_i in monoclinic HfO₂", "Capture at the (0/-1) level of H_i in monoclinic HfO₂, alone and with a neighbouring defect", "Capture at the (0/-1) level of interstitials in monoclinic HfO₂", "Capture at the (0/-1) level of interstitial H, in several hosts"], "method": "Every value is calculated by DFT, and not measured, in our plane-wave PAW DFT code. Each is under its method's name: the screened hybrid HSE06; DD-r²SCAN, which is r²SCAN with a share of 1/ε∞ = 0.22 of unscreened exact exchange; the middle-range hybrid HISS; or plain r²SCAN, whose gap is too narrow. The cell has 144 sites, on r²SCAN's lattice, with one mean-value k-point and smooth cutoffs centred on 510 eV (HSE06 and HISS) and 540 eV (DD-r²SCAN and r²SCAN). Each charge's start came from a search of many sites, shapes and spins in r²SCAN and HSE06, on an earlier build. HSE06 relaxed those starts. To find two states that a downhill path joins, one charge's structure is then given the other charge and relaxed. Each method relaxed both states at those spins, and followed each along the line through the minima, with closed shells kept unpolarised. Lower electronic states were searched for at both minima's structures, and not at the other points. The points take a looser SCF tolerance than the default, which moved a test's energy by under 0.2 meV. Where the carrier leaves its orbital on the defect, the difference of the two curves is extended as a straight line. Levels have Kumagai and Oba's correction (Phys. Rev. B 89, 195205), and count from that method's own band edges. The ions beyond the cell are added, as a second vibration that a point charge displaces, to the relaxation energies, Huang–Rhys factors, light, barriers and cross-sections. Cross-sections follow Alkauskas, Yan and Van de Walle (Phys. Rev. B 90, 075202), on each method's anharmonic curves. All take HSE06's electron–phonon coupling with the bands within 26 meV of the edge, uncorrected for the cell's charge, and a point charge's Sommerfeld factor at HSE06's harmonic mean mass. That analysis is by our own code. There is no spin–orbit coupling, dispersion term, vibrational entropy or narrowing of the gap by vibrations.", "lab_check": {"result": "This kind missed most of the marks that were set before it was compared with measurements. Only its levels passed. The figures are HSE06's, mostly for Si, Ge and GaN, and no gate oxide or silicon nitride was checked.", "levels": "Passed in HSE06 and DD-r²SCAN, and missed in the other two. 55 of 57 were found, and missed by 0.13 eV on average (10% of the gap), and by up to 0.67. DD-r²SCAN's missed by 0.13, HISS's by 0.18 and r²SCAN's by 0.28. Differences within a host missed by 0.14 eV, which is 90% of their mean size, though those over 0.2 eV had the right sign in 93% of pairs. The only three in oxides (Ga₂O₃ and ZnO) were all about 0.4 eV too shallow (34 to 71% of their depth). HSE06's gaps of GaN and AlN are 8% too narrow, and the other hybrids' 5 to 16% too wide. Oxides' gaps may be further off.", "relaxation_energies": "Missed. 20 were too large by 0.17 eV on average (53% of the measured mean), as an offset and not a factor, and the other hybrids' were larger still. In GaN about 0.07 eV of that comes from how the measured ones are defined. Changes within a host were good to 28%, and those over 0.1 eV had the right sign in 96% of pairs. Ten phonon energies were 37% too low, largely as they leave out the ions beyond the cell.", "light": "Missed. All 16 energies were too low, by 0.45 eV on average (17%; DD-r²SCAN's missed by 12% and HISS's by 11%) and by up to 1.3 in ZnO, though changes over 0.2 eV within a host all had the right sign. Ten widths in GaN were within 11% on average, but their order was unreliable.", "cross_sections": "Missed badly. 30 of 44 got a value. The 16 that release under three times their relaxation energy were off by a median factor of 10, and by up to 10⁵. The other 14 were off by a median factor of about 6,000, and by up to 10¹⁰ or more, nearly all too low, as were all 7 at attractive centres.", "barriers": "Missed. The cross-sections' own had a value for only 11, which missed by 0.02 eV on average, or as much as their size. Of the 16 classical barriers on the curves, 8 were under 0.1 eV, and the rest were 0.12 to 2.3 eV. So a high barrier or a small cross-section here doesn't show that the real capture is slow."}, "known_error": "A random sample, of 69 levels of 25 defects, was repeated in HSE06 in a cell about twice as large, at one k-point. In gaps over 2 eV the levels moved by 0.3% of the gap on average, the relaxation energies by 1.5% of their mean and the barriers by 5% of theirs. In narrower gaps those were 1.3%, 7% and 27%, the last mostly in a few cases. Cross-sections typically moved under twofold, but at worst by over 10⁵ (in Ge). By the later, fuller set of those repeats, about one in nine distances between the minima, and one in seven Huang–Rhys factors, moved by 10% or more. Searching 26 crossings in all coordinates changed their barriers by about 20% of their mean, and lowered 5 by over 0.1 eV. In a small cell, VASP's HSE06 repeated 172 sums of the two relaxation energies to 0.3% of their mean in the wider gaps, and to 0.5% in the narrower. In one more it ended in another electronic state, and was 55% higher. A barrier that rests on an extended curve is rough. Searching 61 defects again, with three times the random moves, found a lower state at 7 of their 183 stable charges (4%).", "definitions": "Q is the mass-weighted distance along the straight line from the higher charge's minimum (x = 0) to the lower's (x = 1). A charge's relaxation energy is its energy at the other's structure above its own minimum. Its phonon energy is from the cell's curvature along Q about that minimum, and its Huang–Rhys factor counts the phonons in its relaxation. A barrier on the curves is the least classical energy at which the two states meet, with the carrier at its band's edge. Tunnelling or a crossing off the line can make a real activation energy far lower, and a repulsive centre's field adds to it. Marcus's is (released − λ)²/4λ, for the mean relaxation energy λ, where the two are within twofold. A capture is inverted if it releases more than the final charge's relaxation energy. Light's energies are vertical ones, between the level and that band's edge. They're given where they lie in the gap and both charges keep the carrier on the defect, and don't show that it glows. A width is at half height, for a Gaussian. It takes one vibration along the line for all those in the cell, and so is narrower than they would give wherever soft and stiff ones both take part. A cross-section is for direct capture by many phonons alone, into one final structure, and is the coefficient over √(3kT/m), with the density-of-states mass. It leaves out capture through excited or hydrogen-like states, other vibrations, Auger capture and light, so a real one can be far larger. The carrier is taken to be in its band, though many oxides trap holes by themselves. A host's atom between the sites, with an empty site beside it, has sometimes just swung aside by about 1 Å, with its bonds whole. A small v is a vacancy.", "notes_with_values_in_HSE06_unless_they_name_another_method": ["In this host HSE06 traps a hole with no defect, about 0.11 eV from its band's edge. So a defect binds one only by as much as its level is deeper than that.", "Some of these results are doubtful; see the notes after them."], "band_gap_eV": {"HSE06": 5.72, "DD-r²SCAN": 6.58, "HISS": 6.58, "r²SCAN": 4.59}, "level_above_valence_band_eV": {"HSE06": 2.68, "DD-r²SCAN": 3.2, "HISS": 3.3, "r²SCAN": 1.99}, "distance_between_the_minima_u½Å": {"HSE06": 3.58, "DD-r²SCAN": 3.62, "HISS": 3.64, "r²SCAN": 3.58}, "longest_move_of_an_atom_Å": {"HSE06": 0.56, "DD-r²SCAN": 0.56, "HISS": 0.62, "r²SCAN": 0.52}, "part_of_each_relaxation_energy_from_ions_beyond_the_cell_eV": 0.28, "states": [{"charge": 0, "net_spin_μB": 1, "structure_in_HSE06": "One H lies between the sites, with 1 O at 1.80 Å and 1 Hf at 2.13 Å.", "relaxation_energy_eV": {"HSE06": 1.64, "DD-r²SCAN": 1.76, "HISS": 1.87, "r²SCAN": 1.49}, "phonon_energy_meV": {"HSE06": 30, "DD-r²SCAN": 31, "HISS": 32, "r²SCAN": 29}, "Huang_Rhys_factor": {"HSE06": 49.0, "DD-r²SCAN": 51.0, "HISS": 53.0, "r²SCAN": 45.0}}, {"charge": -1, "net_spin_μB": 0, "structure_in_HSE06": "One H lies between the sites, with 2 Hf at 1.99 to 2.00 Å and 4 O at 2.14 to 2.25 Å.", "relaxation_energy_eV": {"HSE06": 2.01, "DD-r²SCAN": 2.07, "HISS": 2.13, "r²SCAN": 1.91}, "phonon_energy_meV": {"HSE06": 39, "DD-r²SCAN": 40, "HISS": 41, "r²SCAN": 38}, "Huang_Rhys_factor": {"HSE06": 48.0, "DD-r²SCAN": 49.0, "HISS": 48.0, "r²SCAN": 46.0}}], "electron_capture": {"reaction": "H_i(0) + e⁻ → H_i(-1)", "centre": "neutral", "energy_released_eV": {"HSE06": 3.04, "DD-r²SCAN": 3.38, "HISS": 3.28, "r²SCAN": 2.6}, "barrier_on_the_curves_eV": {"r²SCAN": 0.09}, "Marcus's_barrier_eV": {"HSE06": 0.2, "DD-r²SCAN": 0.28, "HISS": 0.21, "r²SCAN": 0.12}, "emitted_light_eV": {"HSE06": 1.02, "DD-r²SCAN": 1.31, "HISS": 1.15, "r²SCAN": 0.69}, "its_width_at_0_K_eV": {"HSE06": 0.6, "DD-r²SCAN": 0.61, "HISS": 0.61}, "absorbed_light_that_frees_the_carrier_eV": {"HSE06": 4.68, "DD-r²SCAN": 5.15, "HISS": 5.15, "r²SCAN": 4.09}, "doubts_on_the_cross_section": "With the coupling at H_i(0) instead, HSE06 gives 1.4e-18 cm².", "direct_multiphonon_cross_section_at_300_K_cm²": {"HSE06": 3.5e-17, "DD-r²SCAN": 1.5e-18, "HISS": 9.5e-18, "r²SCAN": 5.2e-16}, "its_range_among_the_hybrids_in_decades": 1.4, "in_HSE06": {"coupling_eV_per_u½Å": 0.013, "coupling_taken_at": "H_i(-1)", "Sommerfeld_factor_at_300_K": 1.0, "coefficient_at_300_K_cm³_per_s": 3.3e-10, "cross_section_cm²": {"150 K": 1.3e-17, "450 K": 8.1e-17}, "its_activation_energy_near_300_K_eV": 0.05}}, "hole_capture": {"reaction": "H_i(-1) + h⁺ → H_i(0)", "centre": "attractive", "energy_released_eV": {"HSE06": 2.68, "DD-r²SCAN": 3.2, "HISS": 3.3, "r²SCAN": 1.99}, "barrier_rests_on_an_extended_curve_in": "HSE06 and r²SCAN", "barrier_on_the_curves_eV": {"r²SCAN": 0.07}, "Marcus's_barrier_eV": {"HSE06": 0.1, "DD-r²SCAN": 0.21, "HISS": 0.21, "r²SCAN": 0.01}, "emitted_light_eV": {"HSE06": 1.04, "DD-r²SCAN": 1.43, "HISS": 1.43, "r²SCAN": 0.5}, "its_width_at_0_K_eV": {"HSE06": 0.55, "DD-r²SCAN": 0.57, "HISS": 0.59}, "absorbed_light_that_frees_the_carrier_eV": {"HSE06": 4.7, "DD-r²SCAN": 5.27, "HISS": 5.43, "r²SCAN": 3.9}, "doubts_on_the_cross_section": "With the coupling at H_i(-1) instead, HSE06 gives 1.1e-18 cm². An attractive centre often captures much faster through its hydrogen-like states. A value over 1.4e-14 cm² passes what s-wave scattering allows at 300 K, so it only shows that the capture is very fast.", "direct_multiphonon_cross_section_at_300_K_cm²": {"HSE06": 3.7e-16, "DD-r²SCAN": 2.9e-18, "HISS": 5.8e-18, "r²SCAN": 4.6e-14}, "its_range_among_the_hybrids_in_decades": 2.1, "in_HSE06": {"coupling_eV_per_u½Å": 0.019, "coupling_taken_at": "H_i(0)", "Sommerfeld_factor_at_300_K": 15.0, "coefficient_at_300_K_cm³_per_s": 2.4e-09, "cross_section_cm²": {"150 K": 2.7e-16, "450 K": 6.9e-16}, "its_activation_energy_near_300_K_eV": 0.03}}, "agreement_between_methods": {"the_level_lies": {"in the gap's lower half": "HSE06, DD-r²SCAN and r²SCAN", "in the gap's upper half": "HISS"}, "the_lower_barrier_on_the_curves_is": {"the electron's": "HSE06, DD-r²SCAN and HISS", "neither, within 0.05 eV or both too high": "r²SCAN"}, "the_electron's_capture_is": {"inverted": "HSE06, DD-r²SCAN, HISS and r²SCAN"}, "the_hole's_capture_is": {"inverted": "HSE06, DD-r²SCAN, HISS and r²SCAN"}, "range_of_λ_among_the_hybrids_as_percent_of_its_mean": 9}, "atoms_in_HSE06": {"orbital_that_takes_the_carrier": "By Löwdin's projections at x = 0.4 and one k-point, which can make like atoms differ, it has 40% on H1 (mostly s), 14% on Hf1 (mostly d), 12% on O1 (mostly p) and 6% on O3 (mostly p), and 1% on the half of the atoms that is furthest from the defect.", "bonds_and_near_distances_that_change_most_Å_from_0_to_-1": ["Hf2–H1 2.503 → 1.991", "Hf4–H1 2.992 → 2.481", "Hf1–H1 2.134 → 1.996", "Hf5–O5 2.221 → 2.085", "Hf2–O9 2.132 → 2.259", "O8–Hf2 2.221 → 2.338"], "columns": "atom | place at x = 0, in Å from the defect's middle | move to x = 1, in Å | moments at x = 0 and 1, in μB | Bader charges likewise", "nearest_atoms": ["H1 | 0.00 0.00 0.00 | -0.48 0.27 -0.12 | 0.38 0.00 | -0.04 -0.53", "O1 | 0.69 0.87 -1.42 | 0.17 0.16 -0.19 | 0.15 0.00 | -1.32 -1.35", "Hf1 | -0.95 0.17 1.90 | -0.01 0.01 -0.08 | 0.14 0.00 | 2.72 2.70", "O2 | 1.20 -1.78 -0.42 | -0.02 0.04 0.00 | 0.03 0.00 | -1.36 -1.36", "O3 | 0.16 1.78 1.27 | -0.03 0.07 0.08 | 0.07 0.00 | -1.35 -1.35", "O4 | -1.67 -1.34 0.53 | -0.03 -0.05 0.02 | 0.06 0.00 | -1.40 -1.40", "O5 | -2.13 1.22 0.29 | -0.20 0.07 0.05 | 0.03 0.00 | -1.41 -1.40", "Hf2 | -0.55 2.35 -0.66 | 0.04 -0.15 0.06 | 0.02 0.00 | 2.77 2.70", "O6 | 0.76 -0.91 2.20 | 0.00 0.03 -0.03 | 0.02 0.00 | -1.36 -1.36", "Hf3 | 2.39 -0.27 -1.13 | -0.03 0.02 -0.02 | 0.02 0.00 | 2.77 2.76", "O7 | -1.18 -1.37 -2.08 | 0.02 -0.01 -0.01 | 0.00 0.00 | -1.41 -1.41", "Hf4 | -2.77 -0.26 -1.11 | 0.05 0.02 0.03 | 0.01 0.00 | 2.77 2.76", "O8 | -1.63 3.89 0.52 | -0.01 0.01 0.01 | 0.00 0.00 | -1.41 -1.40", "Hf5 | -3.19 2.76 1.50 | -0.01 0.02 0.02 | 0.00 0.00 | 2.77 2.77", "O9 | -1.19 3.80 -2.08 | -0.01 -0.04 0.01 | 0.00 0.00 | -1.41 -1.41"]}, "curves_in_HSE06": {"columns": "x | Q in u½Å | the cell's energy in eV above its own minimum, of H_i(0) | of H_i(-1). Brackets mark a point that the curve leaves out, as one charge's electrons are changing their state there or before it, and a dash one that wasn't obtained.", "points": ["-1.33 | -4.75 | 2.580 | –", "-0.98 | -3.51 | 1.402 | (4.715)", "-0.65 | -2.34 | 0.611 | 3.632", "-0.32 | -1.16 | 0.145 | 2.651", "0.00 | 0.00 | 0.000 | 1.730", "0.20 | 0.72 | 0.054 | 1.193", "0.40 | 1.43 | 0.215 | 0.718", "0.60 | 2.15 | 0.484 | 0.340", "0.80 | 2.86 | 0.864 | 0.090", "1.00 | 3.58 | 1.357 | 0.000", "1.25 | 4.49 | 2.143 | 0.160", "1.49 | 5.32 | (3.013) | 0.614", "1.72 | 6.17 | (3.927) | 1.408", "1.97 | 7.06 | – | 2.598"]}, "host_crystal": {"primitive_cell_Å": ["5.1136 0.0000 -0.0068", "0.0000 5.1816 0.0000", "-0.8647 0.0000 5.2237"], "supercell_matrix": [[-1, 2, -1], [1, 2, 1], [2, -1, -1]], "nearest_image_Å": 12.4, "means_over_directions_in_r²SCAN": {"optical_permittivity": 4.55, "static_permittivity": 17.6, "mean_longitudinal_optical_phonon_meV": 83}, "masses_of_one_band_and_valley_in_HSE06": {"electron": {"density_of_states": 1.6, "harmonic_mean": 1.3}, "hole": {"density_of_states": 3.1, "harmonic_mean": 2.7}}}, "notes_on_the_results": {"notes_with_values_in_HSE06_unless_they_name_another_method": ["H_i(0) is never the lowest charge (a negative U), by at least 1.38 eV: +1 and -1 are equal at 4.07 eV from the valence band's edge.", "In HISS an atom moves by over 0.6 Å, so one straight vibration describes the change only roughly."]}, "run_times": ["HSE06 relaxation and search for lower electronic states in our DFT code, 3 runs (145 atoms): 28 to 37 s each on one H200.", "HSE06 in our DFT code: both charges' relaxations, the points of both curves, and the searches for lower electronic states (145 atoms): 250 s on one H200.", "HSE06 relaxation of the perfect supercell, and band edges in the primitive cell, in our DFT code (144 atoms): 19 s on one H200.", "HSE06 electron–phonon couplings with the band edges in our DFT code (145 atoms): 156 s on one H200.", "DD-r²SCAN in our DFT code: both charges' relaxations, the points of both curves, and the searches for lower electronic states (145 atoms): 289 s on one H200.", "DD-r²SCAN relaxation of the perfect supercell, and band edges in the primitive cell, in our DFT code (144 atoms): 17 s on one H200.", "HISS in our DFT code: both charges' relaxations, the points of both curves, and the searches for lower electronic states (145 atoms): 321 s on one H200.", "HISS relaxation of the perfect supercell, and band edges in the primitive cell, in our DFT code (144 atoms): 49 s on one H200.", "r²SCAN in our DFT code: both charges' relaxations, the points of both curves, and the searches for lower electronic states (145 atoms): 732 s on 32 vCPUs (AMD EPYC).", "r²SCAN relaxation of the perfect supercell, and band edges in the primitive cell, in our DFT code (144 atoms): 20 s on 32 vCPUs (AMD EPYC)."]}